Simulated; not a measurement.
{"formula": "Ca2TaWN5", "space_group": "Cmc2_1", "property": "phonon spectrum", "method": {"name": "harmonic phonons by finite displacements in r²SCAN", "program": "Our DFT code for the forces and phonopy 4.13 for the interpolation, with our own scripts for the force constants and sums", "known_error": "In our tests of r²SCAN, 11 of 136 crystals with a measured structure had an imaginary mode, and in 7 crystals whose lowest mode was at 20i to 73i cm⁻¹, VASP's lay within 9 cm⁻¹ of it."}, "notes": ["The force constants are from frozen waves at 6 distinct wavevectors, on a superlattice that is at least 6 Å across.", "The LO–TO splitting is from Born charges and ε∞ found by perturbation theory in our DFT code with r²SCAN.", "The optical frequencies at Γ are without the shift of the longitudinal modes.", "The dispersion's lines are in the reciprocal axes of the conventional cell, and run from Γ up to the wave that doubles the primitive cell. A point with * is interpolated, which is least sure for the lowest branches, and can make a real mode imaginary. At ζ = 0 the longitudinal modes have their shift for that direction. On a superlattice under 10 Å across, a low mode with * can be off by half or more, as one was in our test of HfVGe. Here the interpolation may well make the lowest modes too soft.", "Wavevectors q are in the reciprocal axes of the conventional cell. After ≡ comes the shortest equivalent one.", "The values leave out spin–orbit coupling.", "The remaining notes are on the crystal's structure and ground state.", "The gap in r²SCAN is typically 20 to 30% too narrow, by our tests."], "caution": "Some of these results are doubtful; see the notes after them.", "structure": {"cell": {"a": 3.286, "b": 13.36, "c": 10.987}, "sites": [["Ca", "4a", 0, 0.0917, 0], ["Ca", "4a", 0, 0.1481, 0.3468], ["Ta", "4a", 0, 0.2284, 0.6222], ["W", "4a", 0, 0.4517, 0.2266], ["N", "4a", 0, 0.0478, 0.6367], ["N", "4a", 0, 0.2754, 0.0108], ["N", "4a", 0, 0.3138, 0.2584], ["N", "4a", 0, 0.3655, 0.6622], ["N", "4a", 0, 0.4941, 0.8765]], "relaxed_in": "r²SCAN", "starting_structure": "a calculated one from the Alexandria database"}, "values": {"has_imaginary_modes": null, "highest_frequency_cm-1": 959, "optical_frequencies_at_gamma_cm-1": [51, 66, 79, 80, 86, 104, 121, 131, 142, 146, 152, 157, 170, 184, 205, 226, 226, 235, 238, 243, 251, 270, 306, 308, 324, 328, 329, 350, 362, 380, 389, 389, 396, 419, 440, 444, 459, 486, 510, 593, 604, 629, 655, 739, 744, 744, 749, 820, 822, 910, 937], "highest_longitudinal_frequency_at_gamma_cm-1": 939, "frequencies_at_zone_boundary_cm-1": {"q = (0, 0, 1/2)": [35, 35, 42, 42, 66, 66, 82, 82, 100, 100, 142, 142, 154, 154, 161, 161, 202, 202, 228, 228, 240, 240, 255, 255, 292, 292, 319, 319, 326, 326, 360, 360, 389, 389, 393, 393, 442, 442, 461, 461, 501, 501, 607, 607, 654, 654, 744, 744, 745, 745, 825, 825, 935, 935], "q = (1, 0, 0) ≡ (0, 1, 0)": [36, 47, 58, 61, 69, 80, 86, 90, 103, 111, 129, 138, 152, 161, 161, 165, 187, 192, 223, 228, 237, 238, 250, 266, 280, 287, 306, 310, 315, 319, 372, 386, 388, 394, 417, 441, 443, 446, 452, 462, 485, 538, 574, 601, 631, 650, 746, 747, 790, 797, 834, 847, 910, 932], "q = (1, 0, 1/2) ≡ (0, 1, 1/2)": [57, 57, 60, 60, 82, 82, 88, 88, 89, 89, 133, 133, 157, 157, 162, 162, 202, 202, 217, 217, 236, 236, 259, 259, 287, 287, 307, 307, 312, 312, 384, 384, 387, 387, 424, 424, 444, 444, 466, 466, 506, 506, 591, 591, 641, 641, 746, 746, 797, 797, 832, 832, 924, 924], "q = (1/2, 1/2, 0)": [94, 98, 107, 107, 135, 140, 146, 148, 155, 161, 165, 173, 186, 186, 209, 210, 220, 233, 247, 250, 252, 262, 270, 276, 286, 292, 328, 341, 352, 353, 397, 409, 415, 421, 440, 446, 463, 470, 480, 481, 538, 540, 588, 593, 593, 594, 720, 724, 759, 760, 791, 805, 952, 959], "q = (1/2, 1/2, 1/2)": [97, 97, 107, 107, 136, 136, 147, 147, 160, 160, 169, 169, 187, 187, 208, 208, 223, 223, 249, 249, 262, 262, 272, 272, 288, 288, 334, 334, 354, 354, 402, 402, 418, 418, 444, 444, 466, 466, 480, 480, 540, 540, 590, 590, 594, 594, 723, 723, 759, 759, 798, 798, 956, 956]}, "dispersion_cm-1": {"(ζ, 0, 0)": {"ζ = 0": [0, 0, 0, 51, 66, 79, 86, 102, 104, 121, 131, 142, 152, 152, 157, 176, 183, 205, 226, 235, 238, 243, 251, 270, 276, 306, 308, 324, 329, 350, 362, 378, 380, 389, 396, 409, 419, 440, 459, 486, 510, 526, 593, 604, 629, 655, 739, 744, 749, 820, 822, 848, 910, 937], "ζ = 1/2*": [93, 96, 107, 108, 134, 135, 143, 152, 158, 164, 166, 173, 185, 185, 208, 210, 220, 232, 248, 251, 258, 261, 278, 284, 285, 287, 311, 324, 366, 380, 388, 389, 418, 433, 442, 442, 461, 471, 477, 483, 538, 540, 588, 590, 595, 596, 720, 724, 758, 759, 791, 805, 952, 959], "ζ = 1": [36, 47, 58, 61, 69, 80, 86, 90, 103, 111, 129, 138, 152, 161, 161, 165, 187, 192, 223, 228, 237, 238, 250, 266, 280, 287, 306, 310, 315, 319, 372, 386, 388, 394, 417, 441, 443, 446, 452, 462, 485, 538, 574, 601, 631, 650, 746, 747, 790, 797, 834, 847, 910, 932]}, "(0, ζ, 0)": {"ζ = 0": [0, 0, 0, 51, 66, 79, 80, 86, 104, 128, 131, 142, 146, 154, 157, 170, 184, 205, 226, 226, 235, 243, 245, 251, 270, 308, 308, 324, 328, 334, 350, 380, 381, 389, 389, 419, 440, 444, 457, 467, 507, 510, 593, 610, 629, 662, 739, 744, 745, 819, 822, 853, 910, 939], "ζ = 1/2*": [28, 39, 40, 59, 60, 82, 83, 88, 92, 118, 132, 142, 156, 157, 158, 170, 181, 200, 224, 227, 237, 237, 246, 258, 277, 294, 305, 318, 322, 325, 372, 377, 387, 389, 410, 427, 440, 445, 457, 464, 488, 530, 588, 598, 632, 653, 745, 746, 767, 808, 830, 849, 911, 935], "ζ = 1": [36, 47, 58, 61, 69, 80, 86, 90, 103, 111, 129, 138, 152, 161, 161, 165, 187, 192, 223, 228, 237, 238, 250, 266, 280, 287, 306, 310, 315, 319, 372, 386, 388, 394, 417, 441, 443, 446, 452, 462, 485, 538, 574, 601, 631, 650, 746, 747, 790, 797, 834, 847, 910, 932]}, "(0, 0, ζ)": {"ζ = 0": [0, 0, 0, 51, 66, 80, 82, 86, 104, 121, 131, 143, 146, 152, 157, 170, 183, 214, 226, 235, 238, 243, 251, 255, 276, 306, 314, 324, 328, 329, 361, 362, 388, 389, 389, 396, 440, 444, 458, 459, 486, 517, 604, 611, 652, 655, 740, 744, 745, 749, 820, 830, 934, 937], "ζ = 1/4*": [18, 22, 32, 47, 60, 81, 85, 87, 92, 114, 135, 145, 147, 154, 158, 167, 190, 211, 228, 231, 236, 247, 248, 257, 281, 302, 315, 325, 326, 327, 361, 361, 389, 389, 390, 395, 440, 444, 459, 461, 490, 513, 605, 610, 652, 655, 742, 744, 744, 748, 822, 829, 934, 937], "ζ = 1/2": [35, 35, 42, 42, 66, 66, 82, 82, 100, 100, 142, 142, 154, 154, 161, 161, 202, 202, 228, 228, 240, 240, 255, 255, 292, 292, 319, 319, 326, 326, 360, 360, 389, 389, 393, 393, 442, 442, 461, 461, 501, 501, 607, 607, 654, 654, 744, 744, 745, 745, 825, 825, 935, 935]}}, "density_of_states": {"bin_width_cm-1": 50, "percent_of_modes": [1, 7, 8, 11, 11, 9, 5, 8, 7, 6, 3, 5, 3, 0, 4, 4, 3, 0, 2, 1], "percent_imaginary": 0.6}, "mean_frequency_cm-1": null, "zero_point_energy_meV_per_atom": null, "vibrational_entropy_J_per_K_mol_atoms": null, "isochoric_heat_capacity_J_per_K_mol_atoms": null}, "ground_state": {"method": "r²SCAN", "program": "our DFT code", "energy_above_hull_meV_per_atom": 62, "magnetic_order": "none"}, "notes_on_the_results": {"notes": ["It isn't settled whether any mode is imaginary. Although no mode is imaginary at the wavevectors that were calculated, the interpolation makes 0.6% of the modes between them imaginary, down to 68i cm⁻¹. Calculated directly at q = (1/5, 1, 0), where it gave 64i, the lowest mode is 48 cm⁻¹.", "The zone's boundary is listed only where a wave doubles the cell. The softest mode there has 46% of its kinetic energy on Ta, 29% on W, 13% on Ca and 12% on N, and moves the atoms mostly along a. Ta moves furthest.", "The sums over the modes don't count as values, since they need every mode to be real, which is in doubt. With every imaginary mode, which is 0.6% of all, taken as a real one of the same size, the sums over the zone give a mean frequency of 374 cm⁻¹, a zero-point energy of 69.6 meV per atom, and at 298 K an entropy of 20.0 and a heat capacity of 18.7 J/(K·mol of atoms). The lowest gap in the spectrum runs from 662 to 718 cm⁻¹."]}, "run_times": {"this_property": ["Our DFT code, r²SCAN single point, 159 runs: from 11 s (18 atoms, 128 k-points) to 2.2 min (90 atoms, 3×3×3 k-mesh) on 16 vCPUs, summing to 77 min.", "Our DFT code, r²SCAN single point (18 atoms, 135 k-points): 26 s on 4 vCPUs (AMD EPYC).", "Our DFT code, r²SCAN DFPT permittivity and Born charges with their ground state (18 atoms, 80 k-points, further k-points of its own for the field's response): 31 s on 16 vCPUs (AMD EPYC).", "phonopy, phonon spectrum and thermal properties from given force constants (18 atoms): 13 s on 4 vCPUs (Intel Xeon).", "phonopy, phonon density of states from given force constants (18 atoms): 5 s on 4 vCPUs (Intel Xeon).", "phonopy, phonon dispersion from given force constants (18 atoms): 2 s on 4 vCPUs (Intel Xeon).", "Together these used 21 vCPU-hours."]}}